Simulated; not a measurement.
{"material": "amorphous Y₀.₇Hf₀.₃O₁.₆₅ on InGaAs₂", "family": "amorphous insulators on silicon, germanium and other cubic channels", "design": {"channel": "InGaAs2", "host": "Y", "guest": "Hf", "share": 0.3, "nitrogen": 0}, "what": "one cell of amorphous Y₀.₇Hf₀.₃O₁.₆₅", "formula": "Hf11Y26O61", "method": "Quenched from the melt with the learned potential PET-MAD, which also gave the vibrations, and relaxed with its cell in r²SCAN (our DFT code). The gap with vibrations is from one snapshot, so its difference from the gap at rest is noisy. A gap is at Γ. It passes over one filled level for every 20 anions, and up to as many empty ones that are spread over fewer than ten atoms. The optical permittivity is from r²SCAN in VASP.", "check_against_measurements": {"summary": "This method failed its check, against internal photoemission from one group on 12 channels and photoemission from seven groups on silicon. Between channels, a change in the insulator's conduction edge over the channel's valence edge was 0.68 eV off (root mean square), where 0.5 was allowed and predicting no change gives 0.70. A change of insulator was 0.69 eV off for electrons, against 0.64, and 0.87 for holes, against 0.92. Without silica, both were about twice as far off as predicting no change. Against internal photoemission, the conduction edges of insulators other than silica lay 0.5 eV too low on silicon, on average, and 0.5 eV too high on germanium. Barriers for holes were 0.7 eV too high on average, and Al₂O₃'s and HfO₂'s on silicon 0.9 to 2.3 eV too high. Nine of the alloy channels weren't compared, SiGe among them. The channel's gap, which the barrier for electrons subtracts, is unchecked, as are the density, the permittivity and the bonds.", "properties": {}}, "caveats": ["By our own rule, a cell is partly crystallised if its cations' strongest Bragg peak is over half a perfect crystal's. Glassy ones have 0.15 to 0.4 of it, and some lie between.", "The hybrid's gaps of these glasses can miss those of real films by about 2 eV either way. Silica's is 9.9 eV against a measured 8.9 (Afanas'ev and Stesmans, 2000)."], "quench_ps": 13.8, "partly_crystallised": false, "density_g_cm3": 6.358, "optical_permittivity_zz": 3.93, "gap_ev": {"r2scan": 4.274, "hse06": 5.273, "dielectric_dependent_pbe0": 6.055, "dielectric_dependent_pbe0_with_vibrations": 5.955}, "cations": {"Hf": {"anions_around": 6.0, "median_bond_angstrom": 2.096}, "Y": {"anions_around": 6.654, "median_bond_angstrom": 2.305}}, "largest_force_left_ev_angstrom": 0.046, "structure_from_learned_potential": {"lattice_angstrom": [[11.112, 0.0, 0.0], [0.0, 11.112, 0.0], [0.0, 0.0, 11.112]], "sites_fractional": [["O", 0.2209, 0.0201, 0.1476], ["Hf", 0.2248, 0.2126, 0.5349], ["Y", 0.3677, 0.1422, 0.8025], ["Y", 0.7465, 0.7058, 0.7796], ["O", 0.6822, 0.1657, 0.8169], ["O", 0.8952, 0.3935, 0.4633], ["Y", 0.1451, 0.1435, 0.0058], ["Hf", 0.8567, 0.1258, 0.7638], ["Hf", 0.6208, 0.9715, 0.8308], ["Y", 0.5587, 0.8045, 0.52], ["O", 0.8649, 0.3066, 0.7252], ["O", 0.2379, 0.279, 0.1264], ["Y", 0.8668, 0.2091, 0.0745], ["Y", 0.6351, 0.3679, 0.8614], ["O", 0.5776, 0.7997, 0.8919], ["O", 0.215, 0.6044, 0.3778], ["O", 0.8919, 0.8032, 0.2195], ["O", 0.5119, 0.0361, 0.9753], ["Y", 0.6245, 0.6871, 0.0626], ["O", 0.1397, 0.884, 0.3524], ["Y", 0.5993, 0.1904, 0.605], ["Hf", 0.0356, 0.6757, 0.7068], ["O", 0.8077, 0.6999, 0.9716], ["O", 0.6526, 0.0545, 0.3292], ["O", 0.7519, 0.0159, 0.1075], ["Y", 0.821, 0.6287, 0.3758], ["O", 0.6995, 0.5709, 0.5276], ["O", 0.39, 0.8776, 0.4611], ["O", 0.8035, 0.967, 0.8592], ["Y", 0.8512, 0.919, 0.5584], ["O", 0.1531, 0.8097, 0.6276], ["O", 0.9683, 0.2289, 0.2483], ["Y", 0.0822, 0.4803, 0.4815], ["O", 0.3283, 0.7937, 0.2028], ["O", 0.4326, 0.7744, 0.6766], ["O", 0.3835, 0.2769, 0.5883], ["Y", 0.6159, 0.4034, 0.1976], ["O", 0.6031, 0.5722, 0.8454], ["O", 0.4689, 0.6461, 0.4287], ["O", 0.9726, 0.1798, 0.8926], ["Y", 0.8028, 0.199, 0.381], ["Y", 0.3743, 0.6022, 0.2571], ["O", 0.2408, 0.1048, 0.3861], ["O", 0.7773, 0.1086, 0.5865], ["O", 0.886, 0.5463, 0.7169], ["Hf", 0.1842, 0.6573, 0.969], ["O", 0.8897, 0.0115, 0.3769], ["O", 0.8983, 0.7833, 0.6878], ["Hf", 0.3105, 0.937, 0.3191], ["O", 0.6331, 0.3751, 0.6663], ["O", 0.6101, 0.8279, 0.1887], ["Y", 0.9214, 0.8685, 0.0144], ["O", 0.7171, 0.2349, 0.2003], ["O", 0.4201, 0.5477, 0.6551], ["O", 0.2358, 0.0812, 0.6595], ["O", 0.4924, 0.5362, 0.0968], ["O", 0.649, 0.3087, 0.4453], ["O", 0.4944, 0.2621, 0.1186], ["Y", 0.8831, 0.5411, 0.0717], ["O", 0.3182, 0.543, 0.8774], ["O", 0.5066, 0.0482, 0.709], ["O", 0.996, 0.3737, 0.0367], ["O", 0.1269, 0.3311, 0.6305], ["O", 0.4479, 0.414, 0.3183], ["Y", 0.3549, 0.3991, 0.0143], ["Y", 0.0233, 0.368, 0.8289], ["Y", 0.2981, 0.7002, 0.5433], ["Y", 0.0546, 0.044, 0.2731], ["O", 0.1919, 0.3342, 0.3863], ["Hf", 0.75, 0.9099, 0.2687], ["Y", 0.083, 0.7174, 0.2722], ["O", 0.0808, 0.8033, 0.851], ["Hf", 0.7979, 0.4336, 0.6054], ["O", 0.4354, 0.0473, 0.2286], ["Hf", 0.592, 0.1001, 0.1522], ["O", 0.2421, 0.0134, 0.891], ["Hf", 0.4477, 0.6664, 0.8132], ["O", 0.9775, 0.5414, 0.2525], ["O", 0.1714, 0.5667, 0.6364], ["Y", 0.5239, 0.4673, 0.5042], ["O", 0.6752, 0.8672, 0.672], ["O", 0.7294, 0.5702, 0.2015], ["O", 0.9918, 0.0409, 0.0845], ["O", 0.3315, 0.7609, 0.9326], ["O", 0.9814, 0.6536, 0.4848], ["O", 0.447, 0.3203, 0.8524], ["Y", 0.2936, 0.4219, 0.7239], ["O", 0.0683, 0.5652, 0.8642], ["O", 0.064, 0.7333, 0.0769], ["O", 0.2121, 0.2913, 0.8719], ["Y", 0.3556, 0.2364, 0.2719], ["Y", 0.359, 0.9215, 0.0434], ["Hf", 0.1388, 0.9442, 0.7395], ["O", 0.7506, 0.3946, 0.0187], ["O", 0.9886, 0.0203, 0.6833], ["O", 0.2248, 0.5404, 0.1114], ["O", 0.7384, 0.8098, 0.4261], ["Y", 0.0942, 0.3868, 0.2093]]}, "structure_after_r2scan": {"lattice_angstrom": [[11.355, 0.076, -0.216], [0.076, 10.987, 0.002], [-0.216, 0.002, 10.996]], "sites_fractional": [["O", 0.2284, 0.0079, 0.1385], ["Hf", 0.2223, 0.2141, 0.5292], ["Y", 0.3654, 0.1441, 0.7923], ["Y", 0.7477, 0.6803, 0.7612], ["O", 0.6867, 0.1704, 0.8165], ["O", 0.8859, 0.4215, 0.4564], ["Y", 0.148, 0.135, 0.004], ["Hf", 0.8561, 0.1163, 0.7681], ["Hf", 0.6203, 0.968, 0.838], ["Y", 0.5566, 0.8092, 0.5231], ["O", 0.8746, 0.2892, 0.7027], ["O", 0.241, 0.2712, 0.1259], ["Y", 0.8647, 0.2096, 0.0768], ["Y", 0.6215, 0.3732, 0.8736], ["O", 0.5426, 0.8142, 0.9102], ["O", 0.2154, 0.6084, 0.3707], ["O", 0.8902, 0.8055, 0.2109], ["O", 0.5189, 0.0493, 0.9777], ["Y", 0.6238, 0.6867, 0.0575], ["O", 0.1514, 0.8794, 0.3443], ["Y", 0.6064, 0.1898, 0.6185], ["Hf", 0.0395, 0.6758, 0.7035], ["O", 0.7998, 0.6968, 0.9636], ["O", 0.66, 0.057, 0.3328], ["O", 0.7558, 0.0308, 0.1114], ["Y", 0.8172, 0.621, 0.3887], ["O", 0.6992, 0.5831, 0.5547], ["O", 0.3912, 0.8818, 0.4565], ["O", 0.801, 0.9649, 0.8661], ["Y", 0.8563, 0.9117, 0.5541], ["O", 0.1515, 0.81, 0.6316], ["O", 0.972, 0.2293, 0.2489], ["Y", 0.0782, 0.4827, 0.4709], ["O", 0.3516, 0.793, 0.1946], ["O", 0.4276, 0.7779, 0.6736], ["O", 0.3771, 0.2716, 0.5943], ["Y", 0.6174, 0.4105, 0.2047], ["O", 0.5944, 0.5822, 0.855], ["O", 0.4701, 0.6488, 0.4332], ["O", 0.9704, 0.1798, 0.896], ["Y", 0.8037, 0.1943, 0.3832], ["Y", 0.3739, 0.6019, 0.2573], ["O", 0.2413, 0.1067, 0.3777], ["O", 0.7703, 0.0902, 0.5901], ["O", 0.8963, 0.5314, 0.7169], ["Hf", 0.1834, 0.652, 0.9697], ["O", 0.898, 0.0091, 0.3782], ["O", 0.8937, 0.7718, 0.6855], ["Hf", 0.3146, 0.9379, 0.3058], ["O", 0.6345, 0.381, 0.6809], ["O", 0.6129, 0.8456, 0.1715], ["Y", 0.9229, 0.8593, 0.007], ["O", 0.7187, 0.2421, 0.207], ["O", 0.4119, 0.5484, 0.6576], ["O", 0.2257, 0.0794, 0.6532], ["O", 0.4936, 0.5378, 0.0999], ["O", 0.67, 0.3182, 0.4672], ["O", 0.4962, 0.2699, 0.1228], ["Y", 0.8812, 0.5464, 0.0799], ["O", 0.322, 0.5435, 0.882], ["O", 0.5099, 0.047, 0.7113], ["O", 0.9914, 0.3825, 0.0305], ["O", 0.123, 0.333, 0.6204], ["O", 0.4566, 0.4136, 0.3291], ["Y", 0.3543, 0.3929, 0.0147], ["Y", 0.0201, 0.3648, 0.8226], ["Y", 0.2944, 0.7095, 0.5362], ["Y", 0.0572, 0.0418, 0.2724], ["O", 0.1958, 0.3402, 0.3819], ["Hf", 0.752, 0.9108, 0.2632], ["Y", 0.0678, 0.7168, 0.2798], ["O", 0.0746, 0.8032, 0.8545], ["Hf", 0.7942, 0.4223, 0.6042], ["O", 0.4402, 0.0556, 0.2328], ["Hf", 0.5917, 0.106, 0.1538], ["O", 0.251, 0.0145, 0.8866], ["Hf", 0.4387, 0.6733, 0.8155], ["O", 0.9806, 0.5322, 0.2613], ["O", 0.1699, 0.5725, 0.6227], ["Y", 0.5231, 0.4743, 0.5181], ["O", 0.6672, 0.8506, 0.6894], ["O", 0.7295, 0.5779, 0.2088], ["O", 0.9958, 0.0342, 0.0827], ["O", 0.3132, 0.7648, 0.9231], ["O", 0.985, 0.6724, 0.4725], ["O", 0.4414, 0.3185, 0.8516], ["Y", 0.282, 0.4292, 0.724], ["O", 0.0897, 0.5571, 0.8476], ["O", 0.0477, 0.7006, 0.0744], ["O", 0.2097, 0.29, 0.8694], ["Y", 0.3604, 0.2402, 0.2779], ["Y", 0.3782, 0.9154, 0.0334], ["Hf", 0.1403, 0.9445, 0.7437], ["O", 0.7466, 0.3992, 0.0251], ["O", 0.9857, 0.0122, 0.6903], ["O", 0.2317, 0.5314, 0.1106], ["O", 0.7349, 0.8101, 0.4235], ["Y", 0.1008, 0.3876, 0.1995]]}, "run_times": ["r²SCAN and HSE06 on the channel's crystal in our DFT code (8 atoms): 279 s on 16 vCPUs (AMD EPYC).", "melt, quench and vibrations of the glass with PET-MAD, 6 runs (98 atoms): 1,055 to 2,148 s each on 4 vCPUs (AMD EPYC, Intel Xeon).", "r²SCAN relaxation of the glass in our DFT code, 6 runs (98 atoms): 150 to 453 s each on 16 vCPUs (AMD EPYC, Intel Xeon).", "levels of the glass in our DFT code, once with HSE06 and twice with dielectric-dependent PBE0, 6 runs (98 atoms): 297 to 705 s each on 16 vCPUs (AMD EPYC, Intel Xeon).", "melt and quench of the insulator on the channel with PET-MAD, 10 runs (235 atoms): 661 to 1,618 s each on 16 vCPUs (AMD EPYC, Intel Xeon).", "r²SCAN relaxation of the stack in our DFT code, 10 runs (235 atoms): 363 to 950 s each on 16 vCPUs (AMD EPYC, Intel Xeon)."]}